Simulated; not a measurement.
{"formula": "Pt5Se4", "space_group": "P2_1/c", "property": "lattice thermal conductivity", "of": {"temperature_K": 300}, "method": {"name": "the phonons' Boltzmann equation with three-phonon, four-phonon and isotope scattering but none by electrons, and wave-like tunnelling between branches, on forces from r²SCAN", "program": "The DFT code, phono3py 4.13 and FourPhonon 1.3, with our own scripts for the force constants", "known_error": "In our test on six metals, against the lattice's part in published calculations that have the electrons' scattering, three came within 15% and three were about 2 to 4 times too high, and four carbides and nitrides that we checked for their high values were 4 to 9 times too high."}, "notes": ["The conductivity is a mean over directions, for the perfect lattice as it is at 0 K, whether or not that survives to this temperature.", "The force constants were fitted to the forces in 78 randomly displaced supercells, without the long-range forces of Born charges, which need a gap.", "In r²SCAN the crystal has no gap, or one of under 0.1 eV. Heat that electrons carry, which is most of a good metal's, is left out, and so is their scattering of phonons. In our test, InAs, InSb and black phosphorus, whose calculated gaps are under 0.1 eV, came within 13% of their measured conductivities. Cu, TiC and θ-TaN came within 15% of the lattice's part in published calculations that have that scattering, but W was 4 times as high. Al was about 2 to 3.5 times as high as published even without it. TiN, HfN, TaC and NbC, which were checked for their high values, were 4 to 9 times as high as published lattice parts.", "The strongest bonds set the cubic forces' share, which says little of a loosely held atom.", "The carriers' medians are weighted by the heat that each mode carries, and that of the free path needn't be the product of the other two. These medians follow whichever modes still carry the heat, so more scattering can raise them.", "The carriers' speed along a direction is only its part that way, and the figures that name no direction are of the mean.", "Branches are counted from the lowest at each wavevector.", "The phonons' mesh has 385 wavevectors, and a listed mode's share of the heat is that of all its equivalent wavevectors together. The modes nearest Γ also stand for the longer waves that the mesh misses, so their shares, and those of the lowest frequencies, depend on the mesh.", "Tunnelling between branches is in the conductivity, and is left out of the shares of the heat and of the medians.", "The grains' walls are taken to scatter every phonon. The values by axis within one grain have the bulk crystal's tunnelling.", "An element's sites are numbered in the order in which the structure lists them.", "The heat capacity and the diffusivity too are the vibrations' alone.", "The supercells' electrons are smeared by 0.2 eV, which weakens any anomaly that comes from the Fermi surface.", "Wavevectors q are in the reciprocal axes of the conventional cell.", "The values leave out spin–orbit coupling."], "caution": "Some of these results are doubtful; see the notes after them.", "values": {"conductivity_W_per_m_K": 8.9, "conductivity_by_axis_W_per_m_K": {"a": 9.9, "b": 13, "c": 4.4}, "principal_conductivities_W_per_m_K": [4.2, 9.9, 13], "isotopically_pure_conductivity_W_per_m_K": 9.0, "conductivity_in_100_nm_grains_W_per_m_K": 5.1, "conductivity_by_axis_within_one_100_nm_grain_W_per_m_K": {"a": 6.1, "b": 7.1, "c": 2.2}, "frequency_below_which_heat_is_carried_in_100_nm_grains_cm-1": {"50%": 60, "90%": 119}, "percent_of_heat_by_the_lowest_three_branches_in_100_nm_grains": 49, "lattice_thermal_diffusivity_mm2_per_s": 4.3, "isochoric_heat_capacity_MJ_per_m3_K": 2.09, "heat_carriers": {"median_free_path_nm": 64, "median_speed_km_per_s": 1.8, "median_lifetime_ps": 34, "percent_of_heat_capacity_that_carries_half_the_heat": 1.9}, "heat_carriers_along_the_best_direction": {"median_speed_km_per_s": 1.7, "median_lifetime_ps": 35, "percent_of_heat_capacity_that_carries_half_the_heat": 1.0}, "heat_carriers_along_the_worst_direction": {"median_speed_km_per_s": 1.3, "median_lifetime_ps": 60, "percent_of_heat_capacity_that_carries_half_the_heat": 0.26}, "frequency_below_which_heat_is_carried_cm-1": {"50%": 48, "90%": 99}, "percent_of_heat_by_frequency_cm-1": {"0 to 20": 10, "20 to 40": 29, "40 to 60": 28, "60 to 80": 16, "80 to 100": 8, "100 to 120": 4, "120 to 140": 1, "over 140": 5}, "percent_of_heat_by_branch": {"1": 26, "2": 18, "3": 21, "4": 7, "5": 6, "6": 3, "7 to 54": 20}, "modes_that_carry_the_most_heat": [{"branch": 3, "at": "q = (0, 1/11, 0)", "equivalent_wavevectors": 2, "frequency_cm-1": 24, "speed_km_per_s": 3.7, "lifetime_ps": 240, "percent_of_heat": 4.4}, {"branch": 3, "at": "q = (1/7, 0, 0)", "equivalent_wavevectors": 2, "frequency_cm-1": 31, "speed_km_per_s": 4.0, "lifetime_ps": 83, "percent_of_heat": 2.0}, {"branch": 3, "at": "q = (0, 1/11, 1/5)", "equivalent_wavevectors": 4, "frequency_cm-1": 36, "speed_km_per_s": 3.6, "lifetime_ps": 61, "percent_of_heat": 1.8}, {"branch": 1, "at": "q = (1/7, 1/11, 0)", "equivalent_wavevectors": 4, "frequency_cm-1": 17, "speed_km_per_s": 1.9, "lifetime_ps": 170, "percent_of_heat": 1.5}, {"branch": 3, "at": "q = (0, 0, 1/5)", "equivalent_wavevectors": 2, "frequency_cm-1": 25, "speed_km_per_s": 3.9, "lifetime_ps": 81, "percent_of_heat": 1.5}, {"branch": 1, "at": "q = (1/7, 1/11, −1/5)", "equivalent_wavevectors": 4, "frequency_cm-1": 18, "speed_km_per_s": 2.1, "lifetime_ps": 140, "percent_of_heat": 1.4}, {"branch": 1, "at": "q = (0, 1/11, 1/5)", "equivalent_wavevectors": 4, "frequency_cm-1": 16, "speed_km_per_s": 1.8, "lifetime_ps": 170, "percent_of_heat": 1.1}, {"branch": 1, "at": "q = (0, 1/11, 0)", "equivalent_wavevectors": 2, "frequency_cm-1": 15, "speed_km_per_s": 2.2, "lifetime_ps": 170, "percent_of_heat": 1.1}], "heat_capacity_weighted_anharmonic_linewidth_percent_of_frequency": 0.46, "cubic_forces_at_classical_thermal_displacements_percent_of_harmonic": 16, "four_phonon_percent_of_heat_carrying_phonons_scattering": 5, "tunnelling_percent_of_conductivity": 2}, "structure": {"cell": {"a": 6.622, "b": 4.648, "c": 11.21, "beta": 101.6}, "sites": [["Pt", "2a", 0, 0, 0], ["Pt", "4e", 0.2232, 0.1616, 0.673], ["Pt", "4e", 0.3315, 0.6684, 0.0023], ["Se", "4e", 0.0887, 0.135, 0.3622], ["Se", "4e", 0.4861, 0.5399, 0.3559]], "relaxed_in": "r²SCAN", "starting_structure": "a measured one from the Crystallography Open Database"}, "ground_state": {"method": "r²SCAN", "program": "dft", "energy_above_hull_meV_per_atom": 0, "magnetic_order": "none"}, "notes_on_the_results": {"notes": ["Its phonons live so long that scattering by electrons, which is left out, may well dominate. So the conductivity may be several times too high, and fall too fast with temperature.", "The direction of the lowest principal value lies 1° from the normal to a and b.", "The conductivity would be 5% higher without four-phonon scattering, and 1% lower in the relaxation-time approximation.", "Our own correction for the longest sound waves, which phono3py's mesh samples poorly, gives 10% of the conductivity.", "By the fitted force constants, the lowest optical mode at Γ is 42 cm⁻¹, moving the atoms mostly along a, with 81% of its kinetic energy on Pt (43% on Pt3 and 21% on Pt1) and 19% on Se (11% on Se1); and the lowest mode of the waves that double the cell, at q = (0, 0, 1/2), is 25 cm⁻¹, moving the atoms mostly along a, with 74% of its kinetic energy on Pt (30% on Pt3 and 29% on Pt2) and 26% on Se (13% on Se1 and 12% on Se2). Under 40 cm⁻¹ the fit can be off by tens of cm⁻¹, and can hide a weak instability.", "A separate calculation of its harmonic spectrum, by frozen waves, found no imaginary mode at its own wavevectors."]}, "run_times": {"this_property": ["Drawing of randomly displaced supercells: 2 s on 4 vCPUs (AMD EPYC).", "r²SCAN single point, 82 runs: from 38 s (54 atoms, 16 k-points) to 2.4 min (90 atoms, 18 k-points) on 16 vCPUs (AMD EPYC), summing to 2.0 h.", "phono3py and FourPhonon, phonon Boltzmann transport with three-phonon scattering and randomly sampled four-phonon processes, after a fit of force constants to given forces (18 atoms, 385 three-phonon q-points): 5.4 min on 16 vCPUs (AMD EPYC).", "Together these used 33 vCPU-hours."]}}